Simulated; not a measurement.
{"formula": "Tb3Ga5", "space_group": "Pnma", "property": "Bader charges", "method": {"name": "r²SCAN, with Bader's analysis of the density", "program": "our DFT code", "known_error": "In our tests on ten compounds of lanthanides with 4f in the core, our DFT code's charge on the lanthanide was 0.03 to 0.08 e higher than VASP's, and no other element's differed by more."}, "notes": ["Sites are numbered by element in the order of the structure's list, and are given only where an element's atoms differ by 0.05 e or more.", "A Bader charge is not an oxidation state: in a salt it's usually smaller, and in an alloy it also counts how the atoms share the space.", "Our own script averages the atoms' charges, and gives any maximum of the density on a bond between two like atoms of a non-metal or metalloid to those atoms.", "Electrons between the atoms, as in an electride, count as an atom's unless the density has a maximum there.", "The remaining notes are on the crystal's structure and ground state.", "Tb is calculated as trivalent, with its 4f electrons held in the core, so their moment and levels are left out. Its PAW file is pslibrary's, regenerated with an added f projector that was set by agreement with VASP."], "structure": {"cell": {"a": 11.439, "b": 9.634, "c": 6.13}, "sites": [["Tb", "4c", 0.0779, 0.25, 0.1506], ["Tb", "8d", 0.1488, 0.5115, 0.6109], ["Ga", "4c", 0.0044, 0.25, 0.6312], ["Ga", "4c", 0.253, 0.25, 0.8192], ["Ga", "4c", 0.3034, 0.25, 0.4062], ["Ga", "8d", 0.0891, 0.5548, 0.1279]], "relaxed_in": "r²SCAN", "starting_structure": "a calculated one from the Materials Project"}, "values": {"mean_charges_e": {"Tb": 1.42, "Ga": -0.85}, "charges_of_unlike_sites_e": {"Ga1": -0.88, "Ga2": -0.79, "Ga3": -0.91, "Ga4": -0.84}, "mean_basin_volumes_Å3": {"Tb": 18.4, "Ga": 22.7}}, "ground_state": {"method": "r²SCAN", "program": "our DFT code", "energy_above_hull_meV_per_atom": 25, "magnetic_order_without_4f_moments": "none"}, "notes_on_the_results": {"notes": ["The remaining notes are on the crystal's structure and ground state.", "An estimate puts this formula's other structure higher. It rests on a stored DFT result in VASP's r²SCAN, shifted by a fit to the scale of our DFT code's r²SCAN. Only the shift depends on a structure that a learned potential relaxed."]}, "run_times": {"this_property": ["Our DFT code, r²SCAN single point with Bader charges (32 atoms, 144 k-points): 51 s on 16 vCPUs (AMD EPYC)."]}}